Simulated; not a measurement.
{"formula": "AsI3", "space_group": "R-3", "property": "relaxed structure and ground state", "method": {"name": "r²SCAN+rVV10", "program": "dft", "spin_orbit_shift_from": {"band gap": "r²SCAN+rVV10+SOC", "formation energy": "r²SCAN+rVV10+SOC"}, "in_general": "The crystal is relaxed with density functional theory in a plane-wave PAW code, using r²SCAN+rVV10, with spin. That is r²SCAN, a meta-GGA functional, with the nonlocal rVV10 term for dispersion forces. DFT starts from a learned potential's guess (PET-MAD or PET-OMat) where that lies near the starting structure, and from the starting structure too where the guess goes far. A few collinear magnetic orders are tried wherever a moment survives, and the relaxation keeps the starting symmetry unless such an order lowers it. All this is at 0 K, for perfectly ordered crystals, without zero-point energy, spin–orbit coupling or a Hubbard U."}, "values": {"volume_Å3_per_atom": 37.73, "density_g_per_cm3": 5.01, "formation_energy_eV_per_atom": -0.198, "cohesive_energy_eV_per_atom": 2.05, "band_gap_eV": 2.33, "least_direct_gap_eV": 2.38, "formation_energy_with_spin_orbit_eV_per_atom": -0.191, "band_gap_with_spin_orbit_eV": 2.0, "magnetic_order": "none"}, "structure": {"cell": {"a": 7.156, "c": 20.419}, "sites": [["As", "6c", 0, 0, 0.1824], ["I", "18f", 0.0055, 0.3251, 0.7495]], "relaxed_in": "r²SCAN+rVV10", "starting_structure": "a measured one from the Crystallography Open Database", "before_relaxation": {"space_group": "R-3", "cell": {"a": 7.208, "c": 21.436}, "sites": [["As", "6c", 0, 0, 0.1985], ["I", "18f", 0, 0.3182, 0.7489]]}}, "measured": ["Measured at an unlisted temperature: a = 7.208 Å and c = 21.436 Å (Trotter, Zeitschrift für Kristallographie 121, 81, 1965; COD 9008097). The relaxed volume is 6.1% smaller. In the measured cell, the relaxed fractional coordinates put the farthest atom 0.34 Å from its measured place. One As atom's 3 nearest I in the measured crystal lie at a mean of 2.56 Å, and in the relaxed one the same atoms lie at a mean of 2.69 Å. Either the calculation or the measurement may be at fault, since published coordinates are often much less sure than the cell."], "notes_on_the_results": {"notes": ["Relaxed AsI₃: space group R-3, 8 atoms in the primitive cell, 37.73 Å³ per atom, 5.01 g/cm³", "Neighbours: As has 6 I (3 at 2.69 and 3 at 3.14 Å). I has 2 As at 2.69 and 3.14 Å (91° apart).", "The strongest bonds, judged by their lengths, form separate AsI₃ groups, and the shortest contact between those is As–I at 3.14 Å.", "Formation energy: −0.198 eV per atom, from grey As (space group R-3m) and solid I₂ (space group Cmce).", "Magnetism: no moments survive from a start with parallel spins.", "Band gap (r²SCAN+rVV10): 2.33 eV, indirect, from a point near k = (0.19, −0.11, 0.67) to a point near k = (0.24, −0.1, 0.24). At their nearest, the two edges' k-points lie 0.14 Å⁻¹ apart. The least direct gap is 2.38 eV, at a point near k = (0.26, −0.11, 0.33). Here k is in the reciprocal axes of the conventional cell.", "Band gap in r²SCAN+rVV10, with spin–orbit coupling: 2.00 eV, against 2.33 eV without it. With it the least direct gap is 2.15 eV.", "In r²SCAN+rVV10 the coupling raises the formation energy by 0.007 eV per atom, to −0.191."]}, "run_times": {"this_calculation": ["r²SCAN+rVV10 single point, 2 runs (8 atoms): 14 s (25 k-points) and 42 s (32 k-points, spin-polarised) on 4 vCPUs (AMD EPYC).", "r²SCAN+rVV10 relaxation (8 atoms, 32 k-points, 13 steps): 3.4 min on 4 vCPUs (AMD EPYC).", "r²SCAN+rVV10 relaxation, 2 runs (8 atoms): 19 s (50 k-points, 4 steps) and 24 s (162 k-points, 2 steps) on 16 vCPUs.", "r²SCAN+rVV10 single point with band energies, 2 runs (8 atoms, 50 k-points, bands at 38 k-points): 23 s each on 4 vCPUs (AMD EPYC).", "r²SCAN+rVV10 single point with band energies (8 atoms, 50 k-points, bands at 85 k-points): 9 s on 16 vCPUs (AMD EPYC).", "r²SCAN+rVV10+SOC single point with band energies, 2 runs (8 atoms, 25 k-points): 24 s (bands at 11 k-points) and 2.7 min (with a search for the band edges over many further k-points) on 16 vCPUs (AMD EPYC).", "Together these used 84 vCPU-minutes."]}}